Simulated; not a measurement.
{"subject": "Diffusion of one Rh adatom on Rh(111) with a quarter monolayer of Cl", "series": ["Adatoms on Rh(111) with a quarter monolayer of Cl, in which the adatom changes", "Rh adatoms on Rh(111), with a quarter monolayer of an adsorbate, in which the adsorbate changes"], "substrate": "The cell has Rh₆₄Cl₄ and one adatom, in 10.69 × 10.69 Å at 60°, and is 23.6 Å high. It was cut from the fcc crystal (a = 3.780 Å in PBEsol), with close-packed rows along x, and its lowest 32 atoms are held. The added element's arrangement is a chosen model, p(2×2) and begun in the fcc hollows, and wasn't compared with others, such as mixed, clustered or misfitted ones. The clean slab was relaxed in each semilocal method, also from one random shake, which found nothing lower by over 0.02 eV. No other reconstruction was tried, whatever the real face does.", "method": {"PBEsol": "Plane-wave PAW in the DFT code, with a cutoff of 420 eV (the middle of a smooth one), 3 × 3 k-points centred on Γ, Gaussian smearing of 0.15 eV extrapolated to zero, and a dipole correction. Sites and saddles were run without spin, unless a test of each found a lower magnetic state. Each site and saddle is converged to 0.03 eV/Å on DFT's own forces, and each saddle's DFT curvature along its path is negative or nearly zero, unless a doubt says otherwise. Forces had an SCF tolerance of 1e-6 eV an atom, which is looser than the default. Each energy had the default, and the program's search for lower electronic states. In a magnetic slab that search keeps the order of the slab's moments.", "r²SCAN+rVV10": "Converged in the same way at its own lattice constant (+0.2%), with a cutoff of 450 eV. Its points began at PBEsol's, and it had no search of its own for other sites or paths.", "RPBE": "Converged in the same way at its own lattice constant (+1.9%), with a cutoff of 420 eV. PBEsol's points didn't give its barriers, so it had a search of its own, from those paths.", "search": "The learned potential PET-MAD-S v1.6.0 and then PET-OMAD-S v1.0.0, corrected to this case's 137 PBEsol points, proposed the structures. From 9 unlike places it found 16 sites and traced 95 paths between sites. Exchange with the surface's atoms isn't covered. Every energy here is DFT's, but which sites a saddle joins, and the stability of each point in other directions, rest on that corrected potential.", "left_out": "The energies have no zero-point or thermal part, and no spin–orbit coupling. The cell is neutral, and the surface has no defects but those named."}, "known_errors": ["No measurement on a strained, capped, alloyed or partly covered metal was compared. Against 87 measured barriers on flat faces, mostly of metals, r²SCAN+rVV10's median error is 26% (0.08 eV), more often too high than too low, which misses our mark of 20%. Between cases that share an adatom or a substrate and differ by over 0.1 eV, it has the right order in 169 of 186 pairs, with a mean error of 47% of the mean difference. The measurements have errors too, and those of different laboratories sometimes differ severalfold. On the 67 that all three have, the median errors are 25% in r²SCAN+rVV10, 26% in PBEsol and 19% in RPBE.", "Against 26 measured adsorption energies of metal atoms, nearly all on metals, r²SCAN+rVV10's median error is 26% (0.53 eV; always guessing the measured median gives 15%), and it binds too strongly in 21. That misses our mark of 10%.", "A harder search from other starts, begun on another potential, was made for 24 random cases of this sort. It changed none of 31 barriers by over 0.03 eV, and 2 more had a value in only one of the searches. Rearranged structures are only met by chance, and it met one over 0.1 eV below the usual search's lowest in 1 of those cases. In one its lowest site was 1.6 eV (20%) higher.", "In 15 random cases on flat metals, two more layers with a finer k-mesh and more vacuum changed barriers by a mean of 0.01 eV (2% of their mean size) and at most 0.03 eV, and adsorption energies by a mean of 0.04 eV (1% or less of their mean size) and at most 0.14 eV. In 1 case the larger cell gave no barrier. In one more the two cells' lowest sites were unlike structures, 2.8 eV apart.", "In 11 random cases on flat metals, a wider cell changed barriers by a mean of 0.01 eV (3% of their mean size) and at most 0.07 eV, and adsorption energies by a mean of 0.04 eV (1% of their mean size) and at most 0.11 eV. In one more the two cells' lowest sites were unlike structures, 1.1 eV apart."], "meanings": "An adsorption energy is from the clean slab and the free atom, and is negative where the atom binds. A barrier for hopping is the highest saddle on the lowest route that was found from the adatom's lowest site to a copy of it, less that site's energy. A structure counts as rearranged, and not as a site, if an atom of the slab has left its place, or if the adatom lies over 2 Å below where it would touch the slab from above (by covalent radii). The capping Cl isn't counted in that height, so a site may lie between the caps or under them. At a site the Cl may have moved to the next hollow, but not off the slab.", "doubts": ["Some of these results are doubtful; see the notes after them."], "energies_eV": {"barrier for hopping, in the easiest direction": {"PBEsol": 0.456, "r²SCAN+rVV10": 0.487, "RPBE": 0.483}, "adsorption energy": {"PBEsol": -5.183, "r²SCAN+rVV10": -4.37, "RPBE": -3.872}}, "agreement_between_methods": ["The barrier for hopping spans 0.031 eV among these 3 methods, or 7% of their mean size.", "The adsorption energy spans 1.311 eV among these 3 methods, or 29% of their mean size.", "They agree on the sign of each energy that more than one of them gives."], "rates_per_second": {"about": "At 25, 100, 250 and 400 °C, for crossing one copy of that saddle from the site that its barrier counts from, by transition-state theory with no tunnelling or recrossing. The prefactors haven't been checked against measurements, and an error of 0.1 eV in a barrier changes a rate 49-fold at 25 °C and 5.6-fold at 400 °C.", "hopping, in the easiest direction": {"prefactor": "6.2e12, 7.8e12, 1.1e13, 1.4e13 (assumed to be kT/h, so these rates may be tenfold off or more)", "PBEsol": "1.2e5, 5.4e6, 4.4e8, 5.4e9", "r²SCAN+rVV10": "3.6e4, 2.1e6, 2.2e8, 3.2e9", "RPBE": "4.3e4, 2.3e6, 2.4e8, 3.4e9", "fastest_over_slowest": "3.3, 2.6, 2, 1.7"}}, "routes_in_PBEsol": {"barrier for hopping, in the easiest direction": "Routes of this height span the whole plane. On the corrected potential one of them has 13 moves, of 0.2, 0.2, 0.8, 0.0, 0.7, 0.2, 2.4, 0.1, 0.7, 0.0, 0.8, 0.2 and 0.2 Å, and advances by (2.7, -4.6) Å. A move of under 0.3 Å is the surface's own rearrangement, such as a dimer's flip. At its highest saddle it is mostly the surface's atoms that move."}, "sites_and_saddles_in_PBEsol": {"lowest site": {"nearest_neighbours_A": "2 Cl at 2.27, 1 Rh at 2.45, 1 Rh at 2.66, 1 Rh at 2.68", "height_over_the_clean_slab's_outermost_atom_A": 0.23, "most_displaced_atom_of_the_slab": "Cl, by 1.10 Å, with its neighbours 1 Rh at 2.27, 1 Rh at 2.37 Å", "adatom's_Bader_charge_e": 0.28, "adatom's_Hirshfeld_moment_muB": 0.0, "change_in_the_work_function_eV": 0.03, "atoms_around_the_adatom_A": "Rh 0.00 0.00 0.00; Cl -1.58 1.61 0.25; Cl 0.71 -2.15 0.21; Rh -1.06 -0.65 -2.11; Rh 0.31 1.66 -2.05; Rh 1.62 -0.61 -2.05; Rh -2.37 1.69 -1.99; Rh 0.31 -2.95 -1.99; Rh 2.95 1.67 -2.03"}, "saddle of the hop": {"energy_over_the_lowest_site_eV": 0.456, "nearest_neighbours_A": "1 Cl at 2.28, 1 Cl at 2.36, 1 Rh at 2.46, 1 Rh at 2.63, 1 Rh at 2.69", "height_over_the_clean_slab's_outermost_atom_A": 0.21, "most_displaced_atom_of_the_slab": "Cl, by 2.01 Å, with its neighbours 1 Rh at 2.34, 1 Rh at 2.36 Å", "adatom's_Bader_charge_e": 0.34, "adatom's_Hirshfeld_moment_muB": 0.0, "change_in_the_work_function_eV": 0.14, "adatom's_rough_share_of_the_motion_along_the_path": 0.12, "atoms_around_the_adatom_A": "Rh 0.00 0.00 0.00; Cl 2.11 -0.80 0.29; Cl -2.17 -0.89 0.29; Rh -0.05 -1.30 -2.09; Rh 1.28 1.06 -2.04; Rh -1.40 1.07 -2.03; Cl -1.06 2.48 -0.08; Rh 2.63 -1.26 -1.95; Rh -2.74 -1.26 -1.96; Rh -0.06 3.41 -2.01"}, "other site 1": {"energy_over_the_lowest_site_eV": 0.008, "nearest_neighbours_A": "1 Cl at 2.26, 1 Cl at 2.30, 1 Rh at 2.46, 1 Rh at 2.59, 1 Rh at 2.72", "height_over_the_clean_slab's_outermost_atom_A": 0.23, "most_displaced_atom_of_the_slab": "Cl, by 1.21 Å, with its neighbours 1 Rh at 2.26, 1 Rh at 2.37 Å", "adatom's_Bader_charge_e": 0.27, "adatom's_Hirshfeld_moment_muB": 0.0, "change_in_the_work_function_eV": -0.02, "atoms_around_the_adatom_A": "Rh 0.00 0.00 0.00; Cl 2.11 0.75 0.30; Cl -2.30 0.09 0.07; Rh -0.17 1.28 -2.10; Rh 1.17 -1.07 -2.05; Rh -1.47 -1.07 -2.02; Rh 2.52 1.25 -1.98; Rh -2.85 1.25 -2.00; Rh -0.17 -3.35 -2.03"}, "other site 2": {"energy_over_the_lowest_site_eV": 0.409, "nearest_neighbours_A": "1 Cl at 2.29, 1 Cl at 2.38, 1 Cl at 2.48, 1 Rh at 2.51, 1 Rh at 2.55, 1 Rh at 2.68", "height_over_the_clean_slab's_outermost_atom_A": 0.19, "most_displaced_atom_of_the_slab": "Cl, by 1.96 Å, with its neighbours 1 Rh at 2.34, 1 Rh at 2.48 Å", "adatom's_Bader_charge_e": 0.36, "adatom's_Hirshfeld_moment_muB": 0.0, "change_in_the_work_function_eV": 0.24, "atoms_around_the_adatom_A": "Rh 0.00 0.00 0.00; Cl 2.07 -0.95 0.31; Cl -2.35 -0.35 0.05; Cl -0.10 2.46 0.32; Rh 1.13 0.84 -2.08; Rh -0.22 -1.53 -2.03; Rh -1.56 0.82 -2.02; Rh 2.47 -1.48 -1.94; Rh -0.20 3.14 -1.92; Rh -2.92 -1.50 -1.96"}}, "in_the_other_searches": {"RPBE": {"lowest site": {"nearest_neighbours_A": "1 Cl at 2.32, 1 Cl at 2.33, 1 Rh at 2.54, 1 Rh at 2.55, 1 Rh at 2.84", "size_of_the_adatom's_moment_muB": 0.0}, "saddle of the easiest hop": {"nearest_neighbours_A": "1 Cl at 2.32, 1 Cl at 2.33, 1 Rh at 2.40", "size_of_the_adatom's_moment_muB": 0.0}}}, "clean_surface": {"work_function_eV": {"PBEsol": 4.95, "r²SCAN+rVV10": 5.15, "RPBE": 5.0}, "largest_Hirshfeld_moment_of_an_atom_muB": {"PBEsol": 0.0, "r²SCAN+rVV10": 0.67, "RPBE": 0.0}}, "free_atom": {"moment_muB": {"PBEsol": 3.0, "r²SCAN+rVV10": 3.0, "RPBE": 3.0}}, "notes_on_the_results": {"doubts": ["RPBE converged on a lower saddle than the one given, which the search's last paths don't include, so it may have missed a lower route.", "For the saddle of the hop, the program warned in r²SCAN+rVV10 that a lower magnetic order may exist.", "The clean slab is magnetic in r²SCAN+rVV10 (up to 0.67 μB on an atom), but not in PBEsol and RPBE. That magnetism may be an error of the functional, which its values then carry."]}, "run_times": ["r²SCAN+rVV10 relaxation of a bulk metal in the DFT code (1 atoms): 9 s on 8 vCPUs (AMD EPYC).", "r²SCAN+rVV10 relaxation of a clean slab (68 atoms): 1,334 s on 16 vCPUs (AMD EPYC).", "PBEsol relaxation of a bulk metal in the DFT code (1 atoms): 8 s on 8 vCPUs (AMD EPYC).", "PBEsol relaxation of a clean slab, 2 runs (68 atoms): 76 to 414 s each on 16 vCPUs (AMD EPYC).", "search for sites and paths on the learned potential PET-MAD-S v1.6.0 (69 atoms): 586 s on 8 vCPUs (AMD EPYC).", "PBEsol single points that steer the search in the DFT code, 24 runs (69 atoms): 41 to 681 s each on 16 vCPUs (AMD EPYC, AMD EPYC 9755, Intel Xeon, Intel Xeon 6975P-C).", "search for sites and paths on the learned potential PET-OMAD-S v1.0.0, corrected to the DFT points so far (69 atoms): 2,280 s on 8 vCPUs (AMD EPYC).", "search for sites and paths on the learned potential PET-OMAD-S v1.0.0, corrected to the DFT points so far, 11 runs (69 atoms): 750 to 2,060 s each on 16 vCPUs (AMD EPYC, Intel Xeon).", "PBEsol points that settle a minimum, and its search for lower states, in the DFT code, 7 runs (69 atoms): 247 to 1,172 s each on 16 vCPUs (AMD EPYC, Intel Xeon).", "PBEsol points that settle a saddle, and its search for lower states, in the DFT code, 10 runs (69 atoms): 347 to 1,945 s each on 16 vCPUs (AMD EPYC, AMD EPYC 9755, Intel Xeon).", "PBEsol single point of a clean slab, with the search for lower states, in the DFT code (68 atoms): 377 s on 16 vCPUs (AMD EPYC).", "PBEsol states of a free atom in the DFT code (1 atoms): 15 s on 8 vCPUs (AMD EPYC).", "r²SCAN+rVV10 single point of a clean slab, with the search for lower states, in the DFT code (68 atoms): 355 s on 16 vCPUs (AMD EPYC).", "r²SCAN+rVV10 states of a free atom in the DFT code (1 atoms): 35 s on 8 vCPUs (AMD EPYC).", "r²SCAN+rVV10 points that settle a saddle, and its search for lower states, in the DFT code, 3 runs (69 atoms): 1,022 to 2,146 s each on 16 vCPUs (AMD EPYC, Intel Xeon).", "r²SCAN+rVV10 points that settle a minimum, and its search for lower states, in the DFT code, 2 runs (69 atoms): 632 to 1,183 s each on 16 vCPUs (AMD EPYC).", "RPBE relaxation of a bulk metal in the DFT code (1 atoms): 8 s on 8 vCPUs (AMD EPYC).", "RPBE relaxation of a clean slab, 2 runs (68 atoms): 64 to 715 s each on 16 vCPUs (Intel Xeon).", "RPBE single point of a clean slab, with the search for lower states, in the DFT code (68 atoms): 455 s on 16 vCPUs (Intel Xeon).", "RPBE states of a free atom in the DFT code (1 atoms): 13 s on 8 vCPUs (AMD EPYC).", "RPBE points that settle a saddle, and its search for lower states, in the DFT code, 13 runs (69 atoms): 105 to 1,707 s each on 16 vCPUs (AMD EPYC, Intel Xeon, Intel Xeon 6975P-C).", "RPBE points that settle a minimum, and its search for lower states, in the DFT code, 8 runs (69 atoms): 300 to 1,184 s each on 16 vCPUs (AMD EPYC, AMD EPYC 9755, Intel Xeon, Intel Xeon 6975P-C).", "search for sites and paths on the learned potential PET-OMat-S v1.0.0, corrected to the DFT points so far, 9 runs (69 atoms): 597 to 3,425 s each on 16 vCPUs (AMD EPYC, Intel Xeon).", "RPBE single points that steer the search in the DFT code, 19 runs (69 atoms): 32 to 408 s each on 16 vCPUs (AMD EPYC, Intel Xeon, Intel Xeon 6975P-C, Intel Xeon Platinum 8488C)."]}